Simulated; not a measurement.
{"formula": "Sc4Hf3TiN8", "space_group": "R-3m", "property": "plasma frequency and Fermi velocity", "method": {"name": "r²SCAN", "program": "The DFT code and BoltzTraP2 26.3.1", "known_error": "In our tests on 28 metals, its plasma frequencies missed the measured ones by 13% in the median and were mostly too high, most of all in the magnets Fe and FeSn, at 1.7 and 2.6 times the measured."}, "notes": ["BoltzTraP2 interpolated the bands from 2255 irreducible k-points. The sums over the Fermi surface are at 300 K, without spin–orbit coupling. The plasma frequency is Drude's, unscreened. All electrons are taken to have one mean free path λ, which isn't calculated. Correlations that make electrons heavier are left out."], "structure": {"cell": {"a": 6.321, "c": 15.545}, "sites": [["Sc", "3a", 0, 0, 0], ["Sc", "9e", 0.5, 0, 0], ["Hf", "9d", 0.5, 0, 0.5], ["Ti", "3b", 0, 0, 0.5], ["N", "6c", 0, 0, 0.2485], ["N", "18h", 0.1653, 0.8347, 0.5811]], "relaxed_in": "r²SCAN", "starting_structure": "a calculated one from the Alexandria database"}, "values": {"plasma_frequency_eV": 5.47, "rms_fermi_velocity_1e5_m_per_s": 7.11, "resistivity_times_mean_free_path_1e-16_ohm_m2": 12.4, "lowest_plasma_frequency_eV": 5.3, "highest_plasma_frequency_eV": 5.55, "resistivity_times_mean_free_path_along_best_axis_1e-16_ohm_m2": 12.2, "resistivity_times_mean_free_path_along_worst_axis_1e-16_ohm_m2": 12.9}, "ground_state": {"method": "r²SCAN", "program": "dft", "energy_above_hull_meV_per_atom": 16, "magnetic_order": "none"}, "notes_on_the_results": {"notes": ["The plasma frequency is 5.55 eV in the ab plane and 5.30 along c, with a root mean square of 5.47. On their own k-mesh, these sums have 0.25 states per eV and atom at the Fermi level.", "The resistivity times λ is 12.2 × 10⁻¹⁶ Ω m² in the ab plane and 12.9 along c, with a harmonic mean of 12.4."]}, "run_times": {"this_property": ["r²SCAN single point with band energies, 10 runs (16 atoms, 320 k-points): from 9 s (bands at 49 k-points) to 42 s (bands at 1,128 k-points) on 16 vCPUs (AMD EPYC), summing to 4.5 min.", "BoltzTraP2, band interpolation and Boltzmann transport, 5 runs (16 atoms, 6 bands): from 6 s (49 irreducible k-points) to 33 s (2,255 irreducible k-points) on 4 vCPUs (AMD EPYC), summing to 62 s.", "Together these used 76 vCPU-minutes."]}}